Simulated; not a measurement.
{"formula": "Ca2LuRuO6", "space_group": "P2_1/c", "property": "electronic permittivity and Born charges", "method": {"name": "HSE06 perturbation theory, with the ions held, on the structure from r²SCAN, in its magnetic order", "program": "dft", "known_error": "In our tests of HSE06 on 15 magnetic insulators, beside four in which it gave no value or didn't finish, the electronic permittivity was typically 6% from the measured one, and no crystal's mean error was much over 10%, except in two compounds of Eu, whose values were 20 and 51% too high, but no tested crystal had a moment on a 4d or 5d metal."}, "notes": ["The indices and the reflectance, at normal incidence, hold well below the gap and above the vibrations, and the polarisability is by Clausius and Mossotti's relation. A single permittivity is a mean over directions, and the single index and the reflectance follow from the mean electronic permittivity. The principal indices are listed lowest first, and the birefringence is their spread.", "Tensors have x along a and y in the plane of a and b, and a Born tensor is that of the atom at its site's listed position, with a row for each direction of the field. An element's sites are numbered in the structure's order.", "The structure's stability wasn't tested in HSE06.", "The remaining notes are on the crystal's structure and ground state.", "r²SCAN can choose the wrong magnetic order, or give one to a crystal that really has none."], "caution": "Some of these results are doubtful; see the notes after them.", "structure": {"cell": {"a": 5.507, "b": 5.71, "c": 9.599, "beta": 124.59}, "sites": [["Ca", "4e", 0.2649, 0.056, 0.7494], ["Lu", "2a", 0, 0, 0], ["Ru", "2d", 0.5, 0, 0.5], ["O", "4e", 0.1609, 0.0386, 0.2651], ["O", "4e", 0.2659, 0.6888, 0.0523], ["O", "4e", 0.3746, 0.2156, 0.0578]], "relaxed_in": "r²SCAN", "starting_structure": "a calculated one from the Open Quantum Materials Database"}, "values": {"electronic_permittivity": 4.95, "refractive_index": 2.22, "principal_refractive_indices": [2.201, 2.231, 2.24], "birefringence": 0.038, "reflectance_below_the_gap": 0.144, "electronic_polarisability_Å3_per_formula_unit": 16.9, "electronic_permittivity_tensor": [[4.89, 0, -0.06], [0, 5.02, 0], [-0.06, 0, 4.93]], "born_charges_e": [{"site": "Ca", "mean": 2.43, "tensor": [[2.46, -0.12, -0.16], [-0.22, 2.44, 0.1], [0.08, 0.26, 2.39]]}, {"site": "Lu", "mean": 4.86, "tensor": [[4.76, -0.61, 0.89], [0.53, 5.03, 0.04], [-0.76, 0.33, 4.79]]}, {"site": "Ru", "mean": 6.22, "tensor": [[6.21, -0.36, -0.48], [0.16, 6.3, -0.11], [0.24, -0.12, 6.15]]}, {"site": "O1", "mean": -2.65, "tensor": [[-1.9, 0, -0.51], [-0.14, -1.61, 0.22], [-0.44, 0.18, -4.43]]}, {"site": "O2", "mean": -2.66, "tensor": [[-3.35, 1.42, 0.24], [1.38, -2.92, -0.15], [0.33, -0.13, -1.7]]}, {"site": "O3", "mean": -2.67, "tensor": [[-2.7, -1.35, 0.22], [-1.41, -3.58, 0.41], [0.29, 0.44, -1.73]]}]}, "ground_state": {"method": "r²SCAN", "program": "dft", "energy_above_hull_meV_per_atom": 0, "magnetic_order": "antiferromagnetic"}, "notes_on_the_results": {"notes": ["Where the gap without exact exchange is narrow or closed, as it is here, HSE06's electronic permittivity can be far off.", "The remaining notes are on the crystal's structure and ground state.", "Learned potentials relaxed some other structures of this formula and put them higher, and DFT didn't calculate them, so one may still be lower.", "Without a U, the gap in r²SCAN of a compound with moments on an open d shell can be several times too narrow.", "The ground state leaves out spin–orbit coupling, which is strong on Ru, and can change or remove the moments, and with them the order and any gap."]}, "run_times": {"this_property": ["HSE06 single point (20 atoms, 36 k-points, spin-polarised): 53 s on 16 vCPUs (AMD EPYC).", "HSE06 DFPT permittivity and Born charges with their ground state (20 atoms, 36 k-points, further k-points of its own for the field's response, spin-polarised): 14 min on 32 vCPUs (AMD EPYC).", "Together these used 7.9 vCPU-hours."]}}